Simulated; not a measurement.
{"formula": "MgTe", "space_group": "P4_2/mnm", "property": "refractive index and optical absorption", "method": {"name": "r²SCAN+rVV10 by independent particles, moved to HSE06's gap, without excitons, local fields, phonons or spin–orbit coupling", "program": "dft", "known_error": "In our tests on 54 crystals with direct gaps over 1.2 eV, it missed the refractive index measured below the gap by 3% on average, while Abbe numbers were about a quarter too high, and absorption near the edge was often only half the measured."}, "notes": ["If p, d or f levels of Te form a band edge, spin–orbit coupling mixes them, which can brighten a weak or forbidden transition, though not one that parity forbids, and can shrink the spread between polarisations.", "The onsets share the error of HSE06's gap. In our tests on 150 semiconductors to which it gave 1 to 4 eV, HSE06 missed the measured gap by 0.3 eV on average, and was up to about 1 eV too narrow in ionic ones.", "The remaining notes are on the crystal's structure and ground state.", "The gap in r²SCAN+rVV10 is typically 20 to 30% too narrow, by our tests.", "With spin–orbit coupling a gap in r²SCAN+rVV10 is usually too narrow, so it needn't be nearer the real one than the gap without."], "caution": "Some of these results are doubtful; see the notes after them.", "values": {"refractive_index_at_long_wavelengths": 2.23, "electronic_permittivity": 4.98, "refractive_index_at_589_nm": 2.36, "birefringence_at_long_wavelengths": 0.002, "birefringence_at_589_nm": 0.003, "abbe_number": 13, "onset_of_direct_absorption_at_1_per_μm_eV": 3.43, "onset_above_band_gap_eV": 0.12, "onset_of_direct_absorption_at_10_per_μm_eV": 4.13, "direct_absorption_at_589_nm_per_μm": 0, "efficiency_of_an_ideal_solar_cell_0.5_μm_thick_by_direct_absorption_percent": 1.5}, "structure": {"cell": {"a": 7.739, "c": 4.643}, "sites": [["Mg", "4f", 0.1694, 0.1694, 0], ["Te", "4g", 0.1925, 0.8075, 0]], "relaxed_in": "r²SCAN+rVV10", "starting_structure": "a calculated one from the Alexandria database"}, "ground_state": {"method": "r²SCAN+rVV10", "program": "dft", "energy_above_hull_meV_per_atom": 38, "magnetic_order": "none"}, "notes_on_the_results": {"notes": ["Every transition is moved up by 0.26 eV, which makes the least direct gap 3.32 eV, as in HSE06. That is also its band gap.", "The transition across r²SCAN+rVV10's least direct gap, at Γ, is forbidden or nearly so: its Kane energy 2|p|²/m is under 0.01 eV. The first transition at that point whose mean Kane energy is 1 eV or more lies 0.07 eV higher.", "Some polarisation reaches 1 per μm at 3.41 eV, and at 3.63 eV all of them do, a spread of 0.22 eV. By axis, it is first reached at 3.41 eV across c and 3.63 eV along c.", "Up to 10 eV, the mean ε₂, smoothed, has a peak of 13 at 5.3 eV.", "Spin–orbit coupling, which is left out, narrows the least direct gap by 0.24 eV, and may move the onsets by as much.", "The remaining notes are on the crystal's structure and ground state.", "The crystal lies 38 meV per atom above another structure of this formula, a measured one (COD 1538744) in space group P6_3mc."]}, "run_times": {"this_property": ["HSE06 single point with band energies (8 atoms, 16 k-points, bands at 2 k-points): 11 s on 16 vCPUs (AMD EPYC).", "r²SCAN+rVV10 single point with independent-particle optics, 2 runs (8 atoms, 54 k-points): 16 s (1 k-point for the optics, 20 empty bands) and 1.7 min (48 empty bands) on 4 vCPUs (AMD EPYC).", "Together these used 11 vCPU-minutes."]}}